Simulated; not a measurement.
{"material": "amorphous SiO₂/largely crystalline HfO₂ with an oxide layer of 75% Sr and 25% Ga", "family": "dipole layers between amorphous silica and largely crystalline hafnia", "design": {"dopant": "Sr", "codopant": "Ga", "share": 25}, "added_cations_1e14_per_cm2": {"Ga": 1.81, "Sr": 5.44}, "method": "Learned potentials made this structure. NEP89 quenched the two films, and PET-MAD relaxed them, and then, with every mass set to 25 u, melted the middle of the stack at 5000 K, held it at 3200 K for 4.5 ps, cooled it to 1400 K in 9 ps and then to 100 K, and relaxed it. r²SCAN at 500 eV (PAW, Γ point, dipole correction) then relaxed it for up to 12 steps, towards 0.12 eV/Å. Atoms tagged 0 stayed where the potentials put them, and those tagged 2 moved as one body. The undoped stacks' and crystalline oxides' values were calculated beforehand in the DFT code, with the same PAW files. A threshold shift is the vacuum step of a blank, which is the same stack with a layer of HfO₂, less this stack's.", "check_against_measurements": "This method missed its check: for six elements, differences between mean shifts were 0.32 V off, where 0.25 was allowed and predicting no change gives 0.44. That supports a large change's direction, and not its size. The other quantities are unchecked. No measured shift was compared for Ga. Measured with Sr alone, in other stacks: the most negative of five caps of unknown dose (Kirsch et al., Applied Physics Letters, 2008), whose shifts were 0.25 to 0.6 V in size (Sivasubramani et al., VLSI Symposium 2007).", "limits": "There is no silicon channel, gate metal or fixed charge, and the layer was put at the interface by hand. The potentials have no explicit long-range electrostatics. PET-MAD's energies favour large dipoles more than r²SCAN's do, so it probably exaggerates differences between layers. The slab's free faces can set its gap. The melt's height is fixed by an assumed volume for each oxide, which the added thickness mostly repeats.", "note": "This is one small glass. Its step scatters from glass to glass by 0.6 to 1.2 V, depending on the layer, so only the mean of many is a prediction. A state's shares are as the DFT code divides it among the atoms, and another division would give other shares.", "zero_of_the_shifts": "The blank only adds HfO₂ to HfO₂, which should shift nothing, yet its vacuum step lies 0.26 ± 0.05 V from that of the stack with no layer, for an unknown cause. So the zero of these shifts is unsure by about that much, and those from the blank were mostly more negative than the measured ones.", "threshold_shift_of_all_cells_V": {"mean": -0.777, "standard_error": 0.074, "cells": 128, "mean_from_the_stack_with_no_layer": -0.512}, "r2SCAN": {"vacuum_step_hafnia_less_silica_eV": -0.415, "slab_gap_eV": 3.627, "highest_filled_state_shares": {"Si": 0.0, "O": 0.93, "Hf": 0.04, "Ga": 0.0, "Sr": 0.03}, "lowest_empty_state_shares": {"Si": 0.14, "O": 0.64, "Hf": 0.03, "Ga": 0.09, "Sr": 0.1}, "threshold_shift_V": -1.987, "largest_force_left_eV_per_angstrom": 0.106, "dopants": {"Ga": {"effective_coordination_number": 3.98, "oxygen_bond_angstrom": 1.872, "share_of_its_oxygens_on_Si": 0.25, "share_of_its_oxygens_on_Hf": 0.75}, "Sr": {"effective_coordination_number": 5.27, "oxygen_bond_angstrom": 2.536, "share_of_its_oxygens_on_Si": 0.62, "share_of_its_oxygens_on_Hf": 0.52}}, "Si_O_Si_bridges": 43, "oxygens_on_one_Si": 11, "O_O_bonds": 0}, "structure_from_the_learned_potentials": {"cell_angstrom": [10.5, 10.5, 29.0], "elements": "Si O O O O O Si Si Si O O Si O O O O Si O Si O O Si Si O O O Si O O Si O O Si Si O Si O Si O O Si Si Si O O O O O Si O O O O O O O O O Si O O O Si O Si O Si O O O Si O Hf Hf Hf O O O O O O O O O O O O Hf Hf Hf O O Hf Hf Hf O Hf Hf O Hf Hf O O O O O Hf O O O Hf Hf O Hf O O O Hf O Hf O O O O O O O O Hf O O O O O O Hf Hf Hf O Hf O O O O O O O Ga O Ga O Sr Sr Sr Sr Sr O O O O Sr", "tags": "11100010111010010101100000010100011110001100100101010010101101101001010122221122211221111112112221212121112211112111221221111222221221212221112211111111111111111", "positions_angstrom": [[9.037, 6.112, 11.218], [8.95, 4.975, 9.844], [3.905, 0.099, 9.704], [1.648, 9.165, 5.667], [3.771, 7.743, 5.289], [7.476, 1.032, 5.93], [4.257, 0.824, 15.673], [8.667, 5.42, 8.344], [6.168, 5.007, 11.95], [1.286, 3.687, 11.78], [5.882, 3.618, 11.062], [5.131, 8.196, 6.076], [8.444, 10.111, 10.331], [7.151, 5.95, 8.224], [3.136, 3.356, 7.233], [3.576, 2.36, 11.344], [9.757, 3.975, 6.321], [7.811, 5.136, 11.904], [4.71, 3.02, 7.205], [4.435, 0.461, 14.104], [1.756, 4.428, 9.342], [0.182, 9.459, 6.283], [2.316, 7.725, 5.986], [6.136, 0.165, 7.953], [9.752, 8.157, 5.946], [8.655, 4.036, 7.51], [6.038, 0.501, 6.393], [9.998, 9.474, 12.443], [9.465, 2.635, 5.516], [1.481, 5.012, 10.858], [4.958, 1.707, 6.267], [1.26, 6.576, 5.566], [10.224, 6.617, 6.131], [2.487, 2.906, 12.573], [4.157, 2.438, 15.905], [4.929, 2.434, 10.395], [9.151, 1.477, 12.154], [5.891, 5.716, 7.235], [1.317, 1.88, 8.534], [0.708, 3.971, 7.038], [5.433, 10.408, 9.417], [3.902, 6.922, 11.377], [0.189, 0.71, 8.693], [9.818, 6.382, 7.702], [5.404, 6.234, 11.235], [0.458, 9.828, 7.859], [9.933, 0.17, 5.568], [6.018, 1.171, 10.466], [9.016, 1.282, 6.284], [2.842, 5.677, 11.386], [6.062, 6.858, 6.061], [0.245, 0.506, 10.295], [9.345, 1.273, 7.904], [4.539, 5.926, 8.126], [3.576, 7.637, 9.934], [2.402, 7.455, 7.596], [9.182, 6.948, 12.743], [9.585, 5.311, 5.393], [9.597, 0.118, 11.371], [0.204, 5.972, 11.094], [4.741, 8.423, 7.647], [1.531, 1.687, 13.235], [8.828, 8.47, 13.106], [5.104, 2.772, 8.749], [7.539, 8.765, 10.665], [5.697, 9.625, 5.57], [1.774, 3.389, 8.103], [9.856, 3.535, 14.653], [5.662, 4.224, 6.635], [5.79, 4.918, 13.484], [3.788, 7.325, 8.403], [6.134, 9.024, 9.966], [4.454, 4.41, 23.271], [7.954, 9.663, 23.289], [6.203, 1.746, 22.174], [7.954, 0.631, 21.896], [2.922, 0.239, 16.415], [6.809, 2.873, 15.089], [6.205, 8.368, 23.658], [4.454, 3.157, 21.686], [7.957, 8.412, 21.704], [7.852, 1.927, 17.847], [4.451, 1.454, 18.405], [6.201, 5.558, 23.703], [6.2, 0.312, 23.71], [6.382, 1.932, 20.038], [3.051, 4.375, 19.274], [2.726, 5.867, 17.98], [4.466, 8.206, 19.643], [4.928, 4.133, 15.151], [3.375, 5.048, 16.291], [4.454, 0.63, 21.889], [9.781, 6.008, 17.995], [0.867, 3.346, 19.484], [4.453, 9.665, 23.286], [0.953, 0.631, 21.89], [0.953, 4.412, 23.276], [8.122, 3.28, 19.434], [4.456, 8.41, 21.702], [6.396, 0.57, 18.264], [7.952, 4.41, 23.274], [0.951, 4.758, 17.876], [2.703, 0.314, 23.707], [9.303, 1.031, 15.106], [2.71, 7.089, 20.068], [9.703, 6.811, 16.261], [2.705, 7.0, 22.183], [9.7, 3.118, 23.649], [9.64, 4.612, 19.715], [9.718, 2.102, 20.027], [4.534, 3.044, 19.596], [1.149, 8.479, 19.547], [9.706, 8.371, 23.659], [7.755, 8.299, 19.5], [1.209, 7.286, 17.958], [0.699, 10.033, 18.449], [7.954, 5.886, 21.891], [9.703, 1.749, 22.178], [5.945, 9.57, 19.517], [9.705, 7.002, 22.184], [2.705, 5.559, 23.704], [4.567, 6.89, 18.09], [2.988, 9.574, 19.443], [9.723, 7.573, 19.805], [2.572, 1.971, 20.07], [2.705, 3.119, 23.642], [0.949, 3.158, 21.692], [9.704, 0.314, 23.711], [2.704, 1.748, 22.172], [7.953, 3.159, 21.689], [7.742, 6.752, 18.217], [9.703, 5.559, 23.704], [0.955, 5.883, 21.89], [1.125, 2.19, 17.87], [0.954, 8.409, 21.702], [8.459, 2.731, 16.059], [0.953, 9.665, 23.285], [6.204, 7.001, 22.182], [6.202, 3.116, 23.643], [2.397, 0.698, 18.312], [6.121, 4.284, 19.012], [6.172, 7.13, 20.162], [4.455, 5.884, 21.885], [2.704, 8.371, 23.656], [7.43, 8.896, 12.292], [3.743, 7.99, 12.504], [6.121, 5.359, 16.182], [10.183, 1.966, 13.718], [8.003, 9.692, 18.109], [6.151, 5.819, 17.938], [5.674, 0.257, 16.381], [8.058, 2.699, 10.131], [9.842, 9.312, 16.497], [6.877, 0.257, 14.201], [1.689, 3.394, 15.814], [8.148, 5.821, 14.822], [3.252, 3.698, 13.711], [8.694, 4.298, 17.317], [8.366, 7.407, 10.359], [8.44, 8.749, 14.596], [3.154, 10.184, 12.141]]}, "structure_after_r2SCAN": {"cell_angstrom": [10.5, 10.5, 29.0], "elements": "Si O O O O O Si Si Si O O Si O O O O Si O Si O O Si Si O O O Si O O Si O O Si Si O Si O Si O O Si Si Si O O O O O Si O O O O O O O O O Si O O O Si O Si O Si O O O Si O Hf Hf Hf O O O O O O O O O O O O Hf Hf Hf O O Hf Hf Hf O Hf Hf O Hf Hf O O O O O Hf O O O Hf Hf O Hf O O O Hf O Hf O O O O O O O O Hf O O O O O O Hf Hf Hf O Hf O O O O O O O Ga O Ga O Sr Sr Sr Sr Sr O O O O Sr", "tags": "11100010111010010101100000010100011110001100100101010010101101101001010122221122211221111112112221212121112211112111221221111222221221212221112211111111111111111", "positions_angstrom": [[9.146, 5.96, 11.188], [9.049, 4.897, 9.796], [3.98, -0.107, 9.721], [1.648, 9.165, 5.667], [3.771, 7.743, 5.289], [7.476, 1.032, 5.93], [4.609, 0.421, 15.602], [8.667, 5.42, 8.344], [6.28, 4.892, 11.951], [1.419, 3.541, 11.792], [5.968, 3.513, 11.067], [5.131, 8.196, 6.076], [8.556, 9.952, 10.295], [7.151, 5.95, 8.224], [3.136, 3.356, 7.233], [3.657, 2.221, 11.236], [9.757, 3.975, 6.321], [7.927, 4.939, 11.842], [4.71, 3.02, 7.205], [4.755, 0.145, 14.013], [1.82, 4.386, 9.356], [0.182, 9.459, 6.283], [2.316, 7.725, 5.986], [6.136, 0.165, 7.953], [9.752, 8.157, 5.946], [8.655, 4.036, 7.51], [6.038, 0.501, 6.393], [10.14, 9.245, 12.343], [9.465, 2.635, 5.516], [1.603, 4.884, 10.9], [4.958, 1.707, 6.267], [1.26, 6.576, 5.566], [10.224, 6.617, 6.131], [2.631, 2.695, 12.503], [4.469, 2.034, 15.84], [5.022, 2.368, 10.356], [9.236, 1.249, 12.187], [5.891, 5.716, 7.235], [1.317, 1.88, 8.534], [0.708, 3.971, 7.038], [5.507, 10.306, 9.418], [4.019, 6.785, 11.384], [0.189, 0.71, 8.693], [9.818, 6.382, 7.702], [5.531, 6.118, 11.217], [0.458, 9.828, 7.859], [9.933, 0.17, 5.568], [6.093, 1.096, 10.408], [9.016, 1.282, 6.284], [2.978, 5.526, 11.404], [6.062, 6.858, 6.061], [0.297, 0.466, 10.279], [9.345, 1.273, 7.904], [4.539, 5.926, 8.126], [3.621, 7.529, 9.961], [2.402, 7.455, 7.596], [9.281, 6.732, 12.714], [9.585, 5.311, 5.393], [9.702, -0.061, 11.344], [0.309, 5.812, 11.107], [4.741, 8.423, 7.647], [1.709, 1.422, 13.092], [8.985, 8.26, 13.072], [5.104, 2.772, 8.749], [7.646, 8.621, 10.642], [5.697, 9.625, 5.57], [1.774, 3.389, 8.103], [10.128, 3.268, 14.575], [5.662, 4.224, 6.635], [5.944, 4.764, 13.484], [3.788, 7.325, 8.403], [6.254, 8.924, 9.934], [4.905, 3.83, 23.162], [8.405, 9.083, 23.181], [6.655, 1.166, 22.066], [8.405, 0.051, 21.788], [3.307, -0.246, 16.32], [7.119, 2.49, 14.91], [6.657, 7.788, 23.55], [4.906, 2.577, 21.578], [8.409, 7.832, 21.595], [8.236, 1.483, 17.713], [4.881, 0.938, 18.302], [6.653, 4.977, 23.595], [6.652, -0.268, 23.602], [6.826, 1.361, 19.926], [3.506, 3.829, 19.15], [3.144, 5.386, 17.936], [4.908, 7.682, 19.55], [5.221, 3.757, 15.102], [3.715, 4.64, 16.194], [4.905, 0.05, 21.78], [10.222, 5.565, 17.914], [1.293, 2.822, 19.393], [4.904, 9.084, 23.177], [1.405, 0.051, 21.781], [1.405, 3.832, 23.168], [8.561, 2.745, 19.374], [4.907, 7.83, 21.594], [6.827, 0.07, 18.151], [8.404, 3.83, 23.166], [1.367, 4.277, 17.826], [3.155, -0.266, 23.598], [9.654, 0.727, 15.053], [3.152, 6.543, 19.961], [10.112, 6.46, 16.218], [3.157, 6.42, 22.075], [10.152, 2.538, 23.541], [10.06, 4.086, 19.624], [10.156, 1.553, 19.905], [4.97, 2.507, 19.503], [1.592, 7.97, 19.452], [10.158, 7.79, 23.551], [8.186, 7.803, 19.399], [1.658, 6.8, 17.865], [1.119, 9.54, 18.398], [8.406, 5.306, 21.782], [10.154, 1.169, 22.07], [6.372, 9.034, 19.379], [10.156, 6.421, 22.076], [3.157, 4.979, 23.596], [4.999, 6.37, 18.01], [3.432, 9.032, 19.308], [10.161, 7.046, 19.676], [3.015, 1.426, 19.968], [3.156, 2.538, 23.533], [1.4, 2.578, 21.584], [10.156, -0.267, 23.602], [3.155, 1.167, 22.064], [8.404, 2.578, 21.581], [8.16, 6.282, 18.098], [10.155, 4.978, 23.596], [1.407, 5.303, 21.782], [1.559, 1.691, 17.778], [1.405, 7.829, 21.594], [8.742, 2.391, 15.96], [1.405, 9.085, 23.177], [6.656, 6.421, 22.074], [6.654, 2.536, 23.535], [2.823, 0.186, 18.23], [6.572, 3.759, 18.988], [6.62, 6.583, 20.045], [4.906, 5.303, 21.777], [3.155, 7.791, 23.548], [7.577, 8.713, 12.276], [3.889, 7.814, 12.54], [6.497, 4.806, 16.204], [10.414, 1.708, 13.656], [8.448, 9.218, 18.027], [6.582, 5.311, 17.953], [6.05, -0.148, 16.262], [8.188, 2.652, 10.315], [10.261, 8.975, 16.406], [7.167, 0.046, 14.102], [1.994, 2.988, 15.769], [8.452, 5.55, 14.876], [3.464, 3.367, 13.661], [9.113, 3.899, 17.204], [8.468, 7.26, 10.33], [8.69, 8.512, 14.581], [3.345, 9.999, 12.148]]}, "run_times": ["melt and quench of 2 cells with the learned potential PET-MAD, 64 runs (161 atoms): 2,079 to 7,228 s each on 4 vCPUs (AMD EPYC, Intel Xeon).", "r²SCAN relaxation, 128 runs (161 atoms): 100 to 903 s each on 16 vCPUs (AMD EPYC, Intel Xeon).", "HSE06 single point, 4 runs (161 atoms): 386 to 603 s each on 16 vCPUs (AMD EPYC)."]}